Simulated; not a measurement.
{"formula": "MnGeOTe", "space_group": "P2_1/m", "property": "lattice thermal conductivity", "of": {"temperature_K": 300}, "method": {"name": "harmonic phonons by finite displacements in r²SCAN", "program": "Our DFT code for the forces and phonopy 4.13 for the interpolation, with our own scripts for the force constants and sums", "known_error": "In our tests of r²SCAN, 11 of 136 crystals with a measured structure had an imaginary mode, and in 7 crystals whose lowest mode was at 20i to 73i cm⁻¹, VASP's lay within 9 cm⁻¹ of it."}, "notes": ["The values leave out spin–orbit coupling.", "The remaining notes are on the crystal's structure and ground state.", "r²SCAN can choose the wrong magnetic order, or give one to a crystal that really has none."], "caution": "Some of these results are doubtful; see the notes after them.", "structure": {"cell": {"a": 4.084, "b": 3.831, "c": 9.794, "beta": 90.52}, "sites": [["Mn", "2e", 0.2202, 0.25, 0.1213], ["Ge", "2e", 0.1775, 0.25, 0.4048], ["O", "2e", 0.7887, 0.25, 0.5057], ["Te", "2e", 0.2698, 0.25, 0.8368]], "relaxed_in": "r²SCAN", "starting_structure": "a calculated one from the Open Quantum Materials Database"}, "values": {"conductivity_W_per_m_K": null}, "ground_state": {"method": "r²SCAN", "program": "our DFT code", "energy_above_hull_meV_per_atom": 256, "magnetic_order": "antiferromagnetic"}, "notes_on_the_results": {"notes": ["No conductivity was calculated, since the Boltzmann equation needs every phonon to be real.", "There are imaginary modes at 6 of the 8 wavevectors that were calculated. The lowest calculated mode is 185i cm⁻¹ at Γ. It has 72% of its kinetic energy on O and 27% on Ge, and moves the atoms mostly along b. O moves furthest. So the crystal would distort at 0 K, unless zero-point motion prevents it. Heat can make such a structure stable, which harmonic phonons can't show.", "The remaining notes are on the crystal's structure and ground state.", "The crystal's relaxation began in space group P4/nmm with 8 atoms in the primitive cell, and didn't keep that symmetry.", "Another structure of this formula, one from OQMD in space group Pbca, lies 110 meV per atom below the crystal.", "Without a U, the gap in r²SCAN of a compound with moments on an open d shell can be several times too narrow."]}, "run_times": {"this_property": ["Our DFT code, r²SCAN single point, 65 runs (spin-polarised): from 23 s (16 atoms, 200 k-points) to 94 s (32 atoms, 100 k-points) on 16 vCPUs, summing to 65 min.", "Our DFT code, PBEsol+U single point (16 atoms, 36 k-points, spin-polarised): 15 s on 4 vCPUs (AMD EPYC).", "Our DFT code, PBEsol+U single point, 2 runs (16 atoms, spin-polarised): 11 s (128 k-points) and 11 s (120 k-points) on 16 vCPUs (AMD EPYC).", "Our DFT code, PBEsol+U relaxation (16 atoms, 72 k-points, spin-polarised, 8 steps): 21 s on 16 vCPUs (AMD EPYC).", "Our DFT code, PBEsol+U single point with band energies, 3 runs (16 atoms, 120 k-points, spin-polarised): from 13 s (bands at 10 k-points) to 50 s (bands at 139 k-points) on 16 vCPUs (AMD EPYC), summing to 79 s.", "Our DFT code, PBEsol+U DFPT permittivity and Born charges with their ground state (16 atoms, 72 k-points, 160-point k-mesh for the density and further k-points of its own for the field's response, spin-polarised): 2.8 min on 16 vCPUs (AMD EPYC).", "phonopy, phonon spectrum and thermal properties from given force constants (8 atoms): 2 s on 4 vCPUs (AMD EPYC).", "phonopy, phonon density of states from given force constants (8 atoms): 2 s on 4 vCPUs (AMD EPYC).", "Together these used 19 vCPU-hours."]}}